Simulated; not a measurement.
{"formula": "Cu2MgSiSe4", "space_group": "Pmn2_1", "property": "barrier to an ion's migration", "of": {"ion": "Cu", "charge": 1, "mechanism": "interstitial", "path": "the easiest"}, "method": {"name": "HSE06 in a supercell, on paths from nudged elastic bands in the learned potential PET-MAD", "program": "The DFT code, with UPET 0.3.1 and ASE 3.30 for the paths", "known_error": "In our tests on 21 barriers of charged defects in insulators, nearly all of them vacancies, HSE06 missed the measured one by 0.16 eV on average and was too low in 17, where r²SCAN missed by 0.13 eV."}, "notes": ["The barrier is the least energy, above the lowest form of one isolated interstitial, at which the hops that were found join into an endless path. The energy to make the interstitial, its binding to other defects, and zero-point motion are left out.", "The supercell has 64 atoms and repeats every 12.3 Å, with the crystal's lattice held. The interstitial is made by adding Cu⁺, against a uniform background charge, so no polaron goes with it. The lattice is r²SCAN's, and HSE06's own could give another barrier. The potential has no notion of charge, so its own energies may be those of another charge.", "The potential's own figures, the hops' lengths and the size corrections come from structures that the learned potential PET-MAD relaxed and DFT didn't. The potential was trained on r²SCAN, and has no notion of charge.", "Each energy has its own size correction, for the strain between the defect and its periodic copies, which the potential finds in a cell of 256 atoms.", "HSE06 samples the supercell's whole zone with one special k-point.", "The search follows a limited number of forms and hops, and can miss a lower path.", "Fixed settings of the search for hops, unless a run says otherwise: BFGS relaxes the defect's forms to 0.015 eV/Å or for 150 steps, whichever comes first. Each hop is first relaxed halfway along, in up to 5 of the roomiest ways past the atoms in between. Only hops that may bear on a barrier, and a few more, get a band, by one of those ways. Another way gets one only if its middle lies below that band's top, so a lower way can be missed. A band starts with 5 to 9 images between its ends, and has springs of 1 eV/Å² and the improved tangent. FIRE moves it to 0.3 eV/Å or for 25 steps, and then, with its top image climbing and looser limits for the others, to 0.04 eV/Å or for 80 steps. A band that passes a resting place is split there. A top image that hasn't settled is then moved on its own, by BFGS. A hop is given up if its ends relax to other places, if over 0.12 eV/Å is left on its top image, or if an atom jumps over 2.2 Å between images. In a larger cell BFGS relaxes each form and saddle to 0.01 eV/Å or for 110 steps, with a saddle kept from moving along its band. Any band still running 120 minutes into the search is stopped, and so is any relaxation at 180 minutes.", "Fixed settings of DFT's correction of a hop: it takes up to 10 quasi-Newton steps, which start from the potential's force constants and move no atom over 0.2 Å. They end once the next is predicted to change the energy by under 0.02 eV, or 0.06 after the last that is allowed, and that change is added. A saddle whose first forces reach 0.15 eV/Å (rms) is also tested by a step off it, if any step is left. HSE06 takes its own such steps after the semilocal functional's, from that one's geometry and force constants wherever it has settled the cell.", "The remaining notes are on the crystal's structure and ground state.", "r²SCAN puts Cu's and Ag's filled d levels too high, so such a compound's gap is typically 0.6 to 1.1 eV too narrow, and can close."], "values": {"barrier_eV": 0.23, "path_crosses_the_crystal": "along c", "hops_calculated_in_DFT": [{"between": "form B and form B", "atoms_move_by_Å": [2.53, 1.92], "saddle_above_the_lowest_form_eV": 0.23}], "energy_above_the_lowest_form_eV": {"form A": 0.0, "form B": 0.06}, "neighbours_of_the_ion_that_moves_farthest": {"at_the_limiting_saddle": "2 Se at 2.25 to 2.30 Å and 1 Mg at 3.13 Å", "nearest_other_atom_there": "Cu at 2.49 Å", "nearest_Se_there_had_they_not_moved": "1.91 to 2.10 Å", "nearest_Se_when_it_is_on_its_lattice_site": "4 at 2.40 to 2.44 Å"}, "size_correction_in_the_barrier_eV": -0.02, "by_the_learned_potential_alone": {"barrier_eV": 0.26, "energies_along_the_limiting_hop_without_size_correction_eV": [0.06, 0.14, 0.19, 0.27, 0.26, 0.2, 0.07], "limiting_hop_bows_by_Å": 0.5}}, "structure": {"cell": {"a": 7.955, "b": 6.782, "c": 6.514}, "sites": [["Cu", "4b", 0.2474, 0.177, 0], ["Mg", "2a", 0, 0.3461, 0.4889], ["Si", "2a", 0, 0.6764, 0.9913], ["Se", "2a", 0, 0.3533, 0.8868], ["Se", "2a", 0, 0.6967, 0.344], ["Se", "4b", 0.2315, 0.8409, 0.8678]], "relaxed_in": "r²SCAN", "starting_structure": "a measured one from the Crystallography Open Database"}, "ground_state": {"method": "r²SCAN", "program": "dft", "energy_above_hull_meV_per_atom": 14, "magnetic_order": "none"}, "notes_on_the_results": {"notes": ["As the potential relaxes it, without DFT, the interstitial can rest in several forms. Form A is at (0.25, 0.50, 0.31), with 3 Se at 2.40 to 2.43 Å and 2 Mg at 2.71 to 3.15 Å. Form B, which is 0.06 eV higher, is at (0.22, 0.13, 0.71), with 4 Se at 2.38 to 2.69 Å, 1 Mg at 2.82 Å and 2 Cu at 2.37 to 2.54 Å. Form C, which is 0.28 eV higher, is at (0.00, 0.03, 0.95), with 3 Se at 2.39 Å and 1 Si at 2.63 Å. Form D, which is 0.29 eV higher, is at (0.50, 0.07, 0.13), with 3 Se at 2.50 to 2.53 Å, 1 Si at 3.00 Å and 2 Cu at 2.40 Å.", "For comparison, r²SCAN by the DFT code puts the limiting saddle 0.22 eV above the same form of the interstitial, with the same correction for the cell's size, where HSE06 has 0.23. r²SCAN's forces were already small for the interstitial and the saddle, which it left as the potential had relaxed them.", "On the interstitial as the potential had relaxed it, HSE06 found forces of 0.17 eV/Å (rms), and took 1 step, which moved atoms by up to 0.11 Å. On the saddle as the potential had relaxed it, HSE06 found forces of 0.17 eV/Å (rms), and took 1 step, which moved atoms by up to 0.12 Å.", "Of 40 candidate hops, the potential has a finished band for 32. With no correction for the cell's size, it has the limiting hop's top at 0.27 eV. The lowest hops that this calculation left to the potential are one from form A to form B, of 2.59 Å, with its top at 0.19 eV; one from form B to form D, in which 2 atoms move together, by 2.30 and 1.92 Å, at 0.35 eV; one from form A to form B, in which 2 atoms move together, by 2.54 and 2.53 Å, at 0.36 eV. Those with no finished band include one from form A to form D, of 3.71 Å, whose roughly relaxed middle lies at 0.59 eV.", "HSE06's barrier was sought only for the easiest path. In the semilocal functional, the easiest path takes 0.22 eV, and joining hops into one network in all three directions takes 0.32 eV, by a calculation that rests partly on structures which only the potential relaxed.", "In the supercell the potential has 0.27 eV for the saddle that limits its own easiest path, and on the same structures, with no atom moved, a second potential, PET-OMat, has 0.29 eV."]}, "run_times": {"this_property": ["HSE06 single point, 8 runs: from 18 s (16 atoms, 8 k-points) to 2.0 min (65 atoms, 1 k-point, charged cell) on 16 vCPUs (AMD EPYC), summing to 12 min.", "r²SCAN single point, 5 runs: from 10 s (16 atoms, 8 k-points) to 45 s (65 atoms, 1 k-point, charged cell) on 4 vCPUs (AMD EPYC), summing to 2.7 min.", "The learned potential PET-MAD, relaxations and nudged elastic bands for an interstitial's hops, then single points of the smaller cell in PET-OMat (65 atoms, at least 32 paths, minima and saddles relaxed again with 257 atoms): 31 min on 16 vCPUs (AMD EPYC).", "The learned potential PET-MAD, finite-difference Hessian to precondition DFT's steps, 3 runs (65 atoms): 43 to 45 s each on 4 vCPUs (AMD EPYC), summing to 2.2 min.", "Together these used 12 vCPU-hours."]}}